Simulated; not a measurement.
{"formula": "FrTaF6", "space_group": "R-3", "property": "refractive index and optical absorption", "method": {"name": "r²SCAN by independent particles, moved to HSE06's gap, without excitons, local fields, phonons or spin–orbit coupling", "program": "dft", "known_error": "In our tests on 54 crystals with direct gaps over 1.2 eV, it missed the refractive index measured below the gap by 3% on average, while Abbe numbers were about a quarter too high, and absorption near the edge was often only half the measured."}, "notes": ["The onsets share the error of HSE06's gap. We have no test on such crystals, and in our tests on other compounds of early transition metals HSE06 was usually wider than the measured gap, mostly an edge of absorption, by 0.4 to 1.0 eV.", "Coordinates of k are in the reciprocal axes of the conventional cell.", "The remaining notes are on the crystal's structure and ground state.", "Nearly all the compounds of Fr from which the hull is built are copies of like elements' compounds, so a missing competing phase is likelier than usual.", "The gap of a halide in r²SCAN is typically 25 to 35% too narrow, by our tests.", "With spin–orbit coupling a gap in r²SCAN is usually too narrow, so it needn't be nearer the real one than the gap without."], "caution": "Some of these results are doubtful; see the notes after them.", "values": {"refractive_index_at_long_wavelengths": 1.51, "electronic_permittivity": 2.27, "refractive_index_at_589_nm": 1.52, "refractive_index_at_589_nm_by_polarisation": {"across c": 1.51, "along c": 1.53}, "birefringence_at_long_wavelengths": 0.012, "birefringence_at_589_nm": 0.012, "abbe_number": 73, "onset_of_direct_absorption_at_1_per_μm_eV": 8.67, "onset_above_band_gap_eV": 0.08, "onset_of_direct_absorption_at_10_per_μm_eV": 8.71, "direct_absorption_at_589_nm_per_μm": 0, "efficiency_of_an_ideal_solar_cell_0.5_μm_thick_by_direct_absorption_percent": 0.0}, "structure": {"cell": {"a": 7.99, "c": 8.283}, "sites": [["Fr", "3a", 0, 0, 0], ["Ta", "3b", 0, 0, 0.5], ["F", "18f", 0.0471, 0.2127, 0.635]], "relaxed_in": "r²SCAN", "starting_structure": "a guess, made by putting other elements into another crystal's structure, with its cell estimated from like compounds, by learned potentials and a fit to DFT's volumes"}, "ground_state": {"method": "r²SCAN", "program": "dft", "energy_above_hull_meV_per_atom": 0, "magnetic_order": "none"}, "notes_on_the_results": {"notes": ["Every transition is moved up by 1.47 eV, which makes the least direct gap 8.67 eV, as in HSE06. The band gap in HSE06 is 8.59 eV, and without phonons nothing is absorbed between the two.", "The transition across r²SCAN's least direct gap, at a point near k = (0.7, −0.41, 0.09), is weak: its Kane energy 2|p|²/m is 0.01 eV, as a mean over polarisations (0.02 across c and 0.00 along c). The first transition at that point whose mean Kane energy is 1 eV or more lies 0.37 eV higher. But absorption is strong just above that gap, so the transition across the least direct gap doesn't describe the edge.", "Up to 16 eV, the mean ε₂, smoothed by 0.1 eV, has peaks of 7.6 at 9.3 eV, 1.6 at 9.8 eV and 3.8 at 14.4 eV.", "Spin–orbit coupling, which is left out, narrows the least direct gap by 0.83 eV, and may move the onsets by as much."]}, "run_times": {"this_property": ["HSE06 single point with band energies (8 atoms, 54 k-points, bands at 6 k-points): 10 s on 16 vCPUs (AMD EPYC).", "r²SCAN single point with independent-particle optics, 2 runs (8 atoms, 128 k-points): 17 s (1 k-point for the optics, 28 empty bands) and 19 min (40 empty bands, k·p interpolation between the k-points) on 4 vCPUs (Intel Xeon).", "Together these used 81 vCPU-minutes."]}}